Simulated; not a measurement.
{"formula": "FeSb3(PO4)4", "space_group": "Pm", "property": "magnetic ground state among collinear orders", "method": {"name": "r²SCAN+U (U = 2.5 eV on Fe)", "program": "dft", "known_error": "On oxides and halides with a U in our tests, it told rightly whether a magnet has a net moment or is an antiferromagnet in 158 of 184, missed measured ordered moments by 0.3 μB on average, and gave an order to 10 of 11 that really have none. Its competing phases and elements may have used one too. Put on one zero, their energies agreed within 0.13 meV per atom in nine of ten, but about one magnetic run in fifty ended in another state."}, "notes": ["The moments are spins alone, and a site's is that within a sphere whose radius is about 0.4 of its atom's shortest bond.", "A label such as O1 counts that element's sites, in the structure's order.", "The values with spin–orbit coupling rest on a further run, with no atom moved and the spins started along c. All the others leave it out.", "In our tests on oxides, the gap in r²SCAN with a U missed measured ones by 0.5 eV on average, and was about as often too wide as too narrow."], "caution": "Some of these results are doubtful; see the notes after them.", "structure": {"cell": {"a": 4.979, "b": 6.547, "c": 9.931, "beta": 96.97}, "sites": [["Fe", "1a", 0.0132, 0, -0.0032], ["Sb", "1a", 0.0824, 0, 0.4424], ["Sb", "1b", 0.5879, 0.5, 0.1082], ["Sb", "1b", 0.6787, 0.5, 0.5931], ["P", "1a", 0.6054, 0, 0.1762], ["P", "1a", 0.6871, 0, 0.6853], ["P", "1b", 0.0245, 0.5, 0.8977], ["P", "1b", 0.0808, 0.5, 0.3726], ["O", "1a", 0.2979, 0, 0.1532], ["O", "1a", 0.6961, 0, 0.3295], ["O", "1a", 0.7706, 0, 0.8386], ["O", "1a", 0.9589, 0, 0.6219], ["O", "1b", 0.0159, 0.5, 0.742], ["O", "1b", 0.3848, 0.5, 0.3816], ["O", "1b", 0.7226, 0.5, 0.9277], ["O", "1b", 0.9664, 0.5, 0.2231], ["O", "2c", 0.163, 0.3041, 0.9584], ["O", "2c", 0.5227, 0.1895, 0.6388], ["O", "2c", 0.7339, 0.1785, 0.1039], ["O", "2c", 0.9657, 0.3198, 0.452]], "relaxed_in": "r²SCAN+U (U = 2.5 eV on Fe)", "starting_structure": "a calculated one from the Alexandria database"}, "values": {"magnetic_order": "antiferromagnetic", "kind_of_order_is_decided_in_this_method": true, "net_moment_μB_per_formula_unit": 0.0, "site_moments_μB": {"Fe": [3.91, -3.91], "O1": [0.06, -0.06], "O3": [0.12, -0.12], "O9": [0.06, -0.06], "O11": [0.05, -0.05]}, "with_spin_orbit": {"sizes_of_spin_moments_μB": {"Fe": 3.9}}, "without_it_on_the_same_k_points": {"sizes_of_spin_moments_μB": {"Fe": 3.91}}, "list_of_orders": [{"order": "the ground state's order (spins opposed in all of the Fe–Fe pairs at 4.98 Å, all at 6.55 Å and all at 9.93 Å)", "energy_meV_per_magnetic_atom": -6.3}, {"order": "spins opposed in none of the Fe–Fe pairs at 4.98 Å, all at 6.55 Å and all at 9.93 Å", "energy_meV_per_magnetic_atom": -6.3}, {"order": "spins opposed in all of the Fe–Fe pairs at 4.98 Å, all at 6.55 Å and none at 9.93 Å", "energy_meV_per_magnetic_atom": -6.3}, {"order": "spins opposed in none of the Fe–Fe pairs at 4.98 Å, all at 6.55 Å and none at 9.93 Å", "energy_meV_per_magnetic_atom": -6.3}, {"order": "parallel spins", "energy_meV_per_magnetic_atom": 0}]}, "ground_state": {"method": "r²SCAN+U", "program": "dft", "energy_above_hull_meV_per_atom": 73}, "notes_on_the_results": {"notes": ["By their coarse meshes of k-points, the list's energies can be several meV off.", "Spins are opposed in all of the Fe–Fe pairs at 4.98 Å and in all at 6.55 Å. The spins form alternating (1 1 −1) layers, 3.8 Å apart.", "This is the lowest state found from nine collinear starts. The list's distances and energies, per Fe, are from rougher runs with fewer k-points, on the structure relaxed from parallel spins. With the full k-points, and relaxed only where that promised a gain, this state lies 6.3 meV per Fe below parallel spins. Relaxing this order promised next to no gain, so its structure is the one to which the parallel start relaxed. The list leaves out further states, from −0.8 up."]}}